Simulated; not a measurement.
{"step": "IrCl(CO)2* → Ir(CO)2* + Cl*", "face": "IrSi(011)", "about": "Part of a network of reactions for the thermal atomic layer deposition of IrSi on itself. The slab was cut from the crystal at rev-vdW-DF2's lattice (a = 5.556, b = 3.295, c = 6.265 Å), and is 7.4 Å thick, with its lowest 50% of atoms held and Si outermost. In rev-vdW-DF2 it had the lowest surface energy, by only 1 to 3%, of 38 endings of 9 low-index faces that aren't polar, each in its smallest cell, at chemical potentials midway between those of the film's equilibria with its two neighbouring solids. In rev-vdW-DF2's tests of this slab with Cl, CO and an adatom, a finer k-mesh than the energies' moved an energy of adsorption by up to 0.03 eV (1.6%), and more held layers by 0.07 eV (4.1%), where the percentages are of those energies' mean size.", "method": "Plane-wave PAW DFT in our DFT code. rev-vdW-DF2 made the structures and vibrations, from starts that learned potentials proposed, and r²SCAN+rVV10, optB88-vdW and RPBE are single points on those structures. optB88-vdW is close kin to rev-vdW-DF2, so their agreement shows little, and RPBE has no dispersion, so it binds large fragments too weakly. A star marks what is adsorbed. Each fragment is alone in its cell on a clean face, where a film that grows is crowded and rough. Energies are electronic, with no zero-point energy unless they say so. The slab is Ir48Si48, with its lowest 48 atoms held, in a cell of 1.57 nm² by 25 Å, with a dipole correction. Its k-mesh is 2×2 shifted for structures and 2×2 shifted for energies, which are extrapolated from a Gaussian smearing of 0.2 eV. Each energy had a search for lower electronic states. rev-vdW-DF2's also tested for a magnet, and the other methods have spin only where it found one. Wavenumbers are with the slab held still, so by the reduced mass the stretch of a bond to one of its atoms is too low, by up to about half where that atom is much the lighter. Reactants and products are each at their lowest found, and apart, from runs that aren't among those timed here. Atoms count as bonded within 1.22 times the sum of their covalent radii plus 0.1 Å, and hollows of different stacking aren't told apart.", "search": "The learned potential PET-MAD began 18 scans and 40 guesses with the bonds half made, and refined the lowest, which it also tried at 24 other places. Another learned potential climbed from 32 copies of the lowest tops. DFT tried 3 of the lowest paths, and a lower one may exist. Moves between sites and conformers are taken to be faster than the step. One calculator jumped between all these structures, which is the likely cause of any warning on its trajectory's energy.", "known_errors": ["Against 15 barriers of small molecules on Ru, Rh, Ir and NiAl, derived from measurements (three are those of functionals that match molecular beams, one of them RPBE), the mean absolute error was 0.41 eV (46% of the mean size) in rev-vdW-DF2, 0.50 (55%) in r²SCAN+rVV10, 0.35 (39%) in optB88-vdW and 0.16 (18%) in RPBE. On average rev-vdW-DF2 put the 7 from the gas 0.56 eV (77%) too low, the 5 splittings on the surface 0.29 eV (31%) too low and the 3 recombinations 0.28 eV (22%) too high. In rev-vdW-DF2, 29 differences between them of over 0.2 eV (0.87 on average) were 58% off, and 86% had the right sign. So rev-vdW-DF2 missed our pass mark (0.2 eV and 25%, with differences under 50% off and 85% right in sign). RPBE met it. Trends between faces are barely tested. No measured case had a halogen, a precursor or a large ligand, or was on Mo or a silicide.", "In all 26 whole reactions that were checked against tabulated enthalpies (of metal halides, carbonyls and RuO₄), all four methods put the way from the gaseous precursor to the film too far uphill, by a mean 1.6 to 1.9 eV a molecule (47% to 57% of the mean size). Their spread doesn't show this error, and how it's shared among the steps is unknown.", "A random 162 steps were searched again on PET-MAD alone, about three times as hard and from another seed. In rev-vdW-DF2 its top was over 0.1 eV lower (about 14% of a typical barrier) in 24, and that much higher in 11. Only 10 of the lower ones were converged saddles that lead to the products, and those were at most 0.5 eV lower.", "As a test of the program alone, VASP made r²SCAN+rVV10 single points on the same structures for 1099 steps of smaller fragments without spin. Its barriers differed from our DFT code's by a mean 0.004 eV (0.6% of their mean size), and by at most 0.03."], "outcome": "The top is a saddle that was converged on DFT's forces, with a negative curvature along its mode. DFT relaxations from its two sides gave the structures before and after it. Those could stop at 0.05 eV/Å, so either may be a shelf and no true minimum.", "top_above_the_reactants_eV": {"r²SCAN+rVV10": 0.69, "optB88-vdW": 0.63, "RPBE": 0.73}, "reaction_energy_eV": {"rev-vdW-DF2": -0.78, "r²SCAN+rVV10": -0.76, "optB88-vdW": -0.77, "RPBE": -0.64, "range": "0.14 eV, 19% of their mean size (0.02 eV without RPBE)", "signs": "agree"}, "rates": {"about": "By transition-state theory, at kT/h over the highest in free energy of the top and the two sides, with no tunnelling, diffusion or count of equivalent paths. Where two fragments meet, a constant is per site, and is to be multiplied by both coverages. The adsorbate's atoms vibrate harmonically on a rigid slab, with imaginary modes and those under 50 cm⁻¹ raised to that, which understates the entropy of what is loosely bound.", "°C": [200, 300, 400], "forward": {"rev-vdW-DF2_zero_point_change_to_the_top_eV": -0.01, "rev-vdW-DF2_prefactor_over_the_top_at_300_°C_per_s": "4.3e+12", "log10_rate_constant_per_s": {"rev-vdW-DF2": [6.3, 7.4, 8.2], "r²SCAN+rVV10": [5.4, 6.7, 7.6], "optB88-vdW": [6.0, 7.2, 8.0], "RPBE": [4.9, 6.3, 7.3], "range": [1.4, 1.1, 0.9], "range_without_RPBE": [0.9, 0.7, 0.6]}}, "backward": {"rev-vdW-DF2_zero_point_change_to_the_top_eV": -0.01, "rev-vdW-DF2_prefactor_over_the_top_at_300_°C_per_s": "4.6e+12", "log10_rate_constant_per_s": {"rev-vdW-DF2": [-2.0, 0.6, 2.4], "r²SCAN+rVV10": [-2.6, 0.1, 1.9], "optB88-vdW": [-2.1, 0.5, 2.3], "RPBE": [-1.8, 0.7, 2.5], "range": [0.8, 0.6, 0.6], "range_without_RPBE": [0.6, 0.5, 0.5]}}}, "in_rev-vdW-DF2": {"apart": {"IrCl(CO)2*": "Ir to 2 Ir and 2 Si; Cl to 1 Si", "Ir(CO)2*": "Ir to 4 Ir and 2 Si", "Cl*": "Cl to 1 Si"}, "along_the_path": {"before": {"eV_against_the_top_on_the_structures_mesh": -0.56, "parting_Ir1–Cl6_Å": 2.69, "bonded": "Ir to 2 Ir and 2 Si; Cl to 1 Si"}, "top": {"eV_against_the_top_on_the_structures_mesh": 0.0, "parting_Ir1–Cl6_Å": 4.11, "bonded": "Ir to 2 Ir and 2 Si; Cl to 1 Ir"}, "after": {"eV_against_the_top_on_the_structures_mesh": -0.28, "parting_Ir1–Cl6_Å": 4.88, "bonded": "Ir to 2 Ir and 2 Si; Cl to 2 Ir"}}, "at_the_top": {"bonds_to_the_slab_Å": {"Ir1–Si(s)": [2.37, 2.37], "Ir1–Ir(s)": [2.73, 2.79], "Cl6–Ir(s)": [2.46]}, "own_bonds_Å": {"Ir1–C2": 1.89, "C2–O3": 1.15, "Ir1–C4": 1.89, "C4–O5": 1.15}, "bader_charge_e": -0.92, "bader_charges_e": {"Ir1": -0.18, "C2": 0.96, "O3": -1.09, "C4": 0.95, "O5": -1.09, "Cl6": -0.47}, "work_function_eV": {"clean": 4.95, "with_it": 5.33}, "d_band_centre_of_the_bonded_atoms_when_clean_eV": -2.12, "largest_move_of_a_slab_atom_Å": 0.22, "wavenumbers_cm-1": "61i 36 42 50 68 75 76 135 146 226 384 426 456 474 481 512 1984 2022", "structure_Å": "Ir1 0.00 0.00 1.54; C2 -1.20 1.01 2.58; O3 -1.96 1.65 3.18; C4 0.99 -0.87 2.89; O5 1.60 -1.44 3.69; Cl6 -3.63 -1.91 1.62; Ir(s) -0.86 0.74 -0.94; Ir(s) 1.19 -1.15 -0.70; Si(s) -1.13 -1.51 0.11; Si(s) 1.49 1.18 0.12; Ir(s) -3.20 -2.64 -0.69"}}, "run_times": ["a search for a fragment's poses with the learned potential PET-MAD (102 atoms): 874 s on 16 vCPUs (Intel Xeon).", "a search for a step's saddles with the learned potential PET-MAD (102 atoms): 1,002 s on 16 vCPUs (AMD EPYC).", "rev-vdW-DF2 search for a saddle and its ends in our DFT code, with the learned potential PET-MAD choosing the steps, 2 runs (102 atoms): 337 to 3,025 s each on 16 vCPUs (AMD EPYC).", "rev-vdW-DF2 relaxation of a slab in our DFT code (96 atoms): 55 s on 16 vCPUs (AMD EPYC).", "rev-vdW-DF2 single point on a slab in our DFT code, with a search for lower electronic states, 3 runs (96 to 102 atoms): 29 to 482 s each on 16 vCPUs (AMD EPYC).", "r²SCAN+rVV10 single point on a slab in our DFT code, with a search for lower electronic states, 2 runs (96 to 102 atoms): 116 to 135 s each on 16 vCPUs (AMD EPYC).", "optB88-vdW single point on a slab in our DFT code, with a search for lower electronic states, 2 runs (96 to 102 atoms): 31 to 162 s each on 16 vCPUs (AMD EPYC, Intel Xeon).", "RPBE single point on a slab in our DFT code, with a search for lower electronic states, 2 runs (96 to 102 atoms): 21 to 30 s each on 16 vCPUs (AMD EPYC).", "searches for saddles and their ends with a learned potential, and not DFT (102 atoms): 10 s on one shared H100.", "rev-vdW-DF2 force constants of an adsorbate by finite differences in our DFT code (102 atoms): 1,492 s on 16 vCPUs (Intel Xeon)."]}